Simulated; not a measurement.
{"material": "amorphous Zn₆₆Si₂₅W₉ oxide", "family": "amorphous oxide semiconductors", "design": {"base": "Zn", "second": "W", "second_percent": 9, "third": "Si", "third_percent": 25, "fourth": null, "fourth_percent": 0}, "nominal_atomic_percent": {"O": 58.85, "Si": 10.29, "W": 3.7, "Zn": 27.16}, "method": "One cell of this glass, which learned potentials quenched from the melt and DFT then relaxed. One cell's values scatter about the glass's. Springs kept the hot anions from pairing. So fast a quench leaves more disorder than a real glass has, and the composition may really crystallise or unmix. VASP then calculated the cells in r²SCAN+rVV10 at one k-point, without spin. A cell counts as relaxed if no force is over 0.15 eV/Å. A learned potential proposes how the ions follow a strain or a field, and directions in which it slides are pinned. That can leave one cell's modulus a fifth too high. The moduli are Voigt's averages, an upper bound. Neighbours are counted within 1.32 times the cation's usual distance to its three nearest anions, and their means are over the cations. The mean bond length averages each kind of bond's median. The formation energy is from the elements' crystals and molecules, whose runs had their own cutoff and k-meshes, with no correction. The electrons' responses are plain r²SCAN's. The spectrum is of independent electrons on a finer mesh, with the empty bands raised by HSE06's shift. Tauc's line is fitted where α is 30,000 to 200,000 per cm, and no gap is given where it ends well below the cells' lowest transitions. The index is at 633 nm, from ε∞ in a finite field, with that spectrum's dispersion.", "check_against_measurements": {"summary": "Against measurements on dense films and bulk glasses of oxides and oxynitrides, this method's mean error, and its root-mean-square error in a change, were: density 1% low and 5% (45 cases); Young's modulus 18% low and 21% (29 cases); index 1% high and 3% (34 cases); dielectric constant κ 3% low and 37% (76 cases); Tauc gap 13% low and 23% (31 cases, and 1 with no value). Over amorphous materials of all sorts, they were 1% high and 2% for 50 bond lengths, and 1% high and 13% for 53 coordination numbers. No formation energy or thermal conductivity was compared.", "properties": {"density": {"bar": "met", "least_change_taken_as_resolved": "12%"}, "Young's modulus": {"bar": "missed, with an error in a change of 21% (23% among films), against a bar of 11% and 64% for predicting no change", "least_change_taken_as_resolved": "26%"}, "refractive index": {"bar": "missed, with an error in a change of 4.1% among films, against a bar of 3.5% and 19% for predicting no change", "least_change_taken_as_resolved": "7%"}, "dielectric constant κ": {"bar": "missed, with an error in a change of 37% (45% among films), against a bar of 15% and 90% for predicting no change", "least_change_taken_as_resolved": "57%"}, "mean bond length": {"bar": "missed, with an error in a change of 2.7% among films, against a bar of 2% and 22% for predicting no change", "least_change_taken_as_resolved": "4%"}, "mean coordination number": {"bar": "missed, with an error in a change of 13% (15% among films), against a bar of 10% and 69% for predicting no change", "least_change_taken_as_resolved": "17%"}}}, "atoms_in_the_cell": {"O": 58, "Si": 11, "W": 3, "Zn": 27}, "density_g_per_cm3": 4.531, "youngs_modulus_gpa": 71.671, "mean_coordination": 4.195, "mean_bond_length_angstrom": 1.877, "formation_energy_ev_per_atom": -2.126, "static_dielectric_constant": 8.531, "refractive_index": 1.781, "bulk_modulus_gpa": 71.008, "shear_modulus_gpa": 26.908, "electronic_dielectric_constant": 3.079, "hse06_gap_between_levels_at_gamma_ev": 4.011, "failures": [], "structure_from_the_learned_potential": {"cubic_cell_side_angstrom": 10.945, "positions_angstrom": {"O": [[5.93, 6.867, 6.06], [7.324, 9.425, 8.343], [6.996, 2.392, 9.078], [10.642, 7.773, 2.159], [3.294, 0.234, 6.033], [10.581, 7.903, 5.029], [0.132, 7.24, 8.14], [0.927, 4.593, 3.768], [1.439, 3.203, 6.035], [7.948, 0.669, 2.833], [3.288, 4.822, 4.939], [6.813, 5.815, 9.064], [3.023, 1.634, 2.356], [4.537, 8.811, 8.436], [0.965, 8.861, 10.018], [6.508, 4.55, 5.045], [4.925, 3.54, 10.641], [8.755, 7.373, 6.813], [5.01, 2.733, 7.201], [9.075, 4.502, 10.494], [7.143, 8.892, 2.149], [10.287, 0.558, 5.108], [2.408, 6.407, 2.094], [0.969, 10.05, 6.564], [4.56, 3.935, 2.311], [8.56, 4.564, 7.182], [9.444, 10.438, 7.328], [2.449, 2.563, 8.411], [9.449, 8.047, 9.933], [4.846, 2.161, 4.23], [1.946, 9.955, 4.061], [0.99, 5.705, 6.153], [10.629, 2.104, 2.374], [3.22, 5.698, 9.525], [1.666, 3.777, 0.266], [9.022, 2.655, 4.365], [2.939, 10.917, 9.296], [5.018, 10.3, 3.228], [5.938, 10.822, 10.749], [10.33, 10.43, 2.715], [8.063, 6.677, 4.41], [5.543, 6.578, 3.45], [0.986, 0.703, 0.242], [5.888, 9.852, 5.784], [2.982, 9.773, 0.959], [0.504, 6.303, 10.666], [7.083, 4.129, 1.245], [5.464, 0.459, 8.259], [7.288, 1.537, 6.534], [0.209, 3.96, 8.371], [8.314, 9.248, 4.887], [9.716, 4.896, 2.028], [0.228, 1.456, 7.494], [7.994, 6.54, 1.009], [2.866, 8.458, 6.038], [6.177, 8.218, 10.463], [5.154, 5.932, 0.721], [5.614, 1.69, 1.656]], "Si": [[8.975, 7.818, 5.251], [2.327, 9.952, 5.646], [0.052, 7.515, 9.741], [10.694, 0.194, 6.62], [6.238, 1.817, 7.743], [4.496, 2.285, 2.65], [5.473, 4.371, 0.991], [1.077, 2.837, 7.592], [1.683, 4.598, 5.206], [8.486, 4.977, 1.01], [6.498, 6.139, 4.69]], "W": [[1.936, 10.308, 10.589], [9.601, 0.968, 3.382], [5.866, 9.609, 9.325]], "Zn": [[10.174, 3.815, 3.508], [3.728, 5.711, 3.219], [8.886, 8.189, 1.973], [4.974, 0.393, 4.959], [0.394, 8.931, 3.475], [7.301, 6.125, 7.231], [3.204, 10.587, 2.718], [5.91, 1.835, 10.656], [9.282, 8.73, 8.103], [0.092, 4.364, 10.307], [10.357, 5.428, 7.305], [0.511, 6.072, 2.325], [7.663, 10.494, 6.392], [7.8, 7.102, 10.103], [6.142, 7.324, 1.618], [5.017, 6.025, 9.584], [3.072, 3.754, 9.799], [6.521, 9.196, 4.005], [2.489, 6.012, 0.289], [1.418, 2.306, 1.438], [7.954, 3.303, 5.762], [6.36, 10.785, 1.828], [7.964, 4.039, 8.987], [4.776, 8.409, 6.494], [4.772, 3.65, 5.513], [3.576, 1.129, 7.743], [1.126, 7.59, 6.432]]}}, "structure_relaxed_by_dft": {"cubic_cell_side_angstrom": 10.921, "positions_angstrom": {"O": [[5.922, 6.847, 6.041], [7.301, 9.38, 8.327], [6.986, 2.37, 9.071], [10.635, 7.756, 2.119], [3.289, 0.228, 6.024], [10.573, 7.867, 5.005], [0.14, 7.201, 8.129], [0.952, 4.548, 3.744], [1.455, 3.177, 6.022], [7.908, 0.681, 2.832], [3.294, 4.819, 4.94], [6.789, 5.807, 9.046], [3.002, 1.644, 2.374], [4.503, 8.767, 8.393], [0.955, 8.856, 9.978], [6.492, 4.534, 5.013], [4.91, 3.533, 10.616], [8.746, 7.357, 6.797], [5.003, 2.729, 7.202], [9.053, 4.5, 10.476], [7.139, 8.891, 2.135], [10.295, 0.56, 5.083], [2.399, 6.417, 2.103], [0.963, 10.011, 6.563], [4.54, 3.937, 2.312], [8.534, 4.552, 7.166], [9.414, 10.426, 7.315], [2.45, 2.557, 8.408], [9.424, 8.032, 9.911], [4.843, 2.163, 4.234], [1.928, 9.945, 4.048], [0.982, 5.677, 6.13], [10.599, 2.082, 2.339], [3.214, 5.724, 9.499], [1.682, 3.798, 0.269], [8.992, 2.634, 4.362], [2.995, 10.881, 9.298], [5.004, 10.268, 3.224], [5.922, 10.782, 10.727], [10.254, 10.368, 2.707], [8.053, 6.654, 4.397], [5.534, 6.585, 3.436], [0.989, 0.707, 0.228], [5.879, 9.824, 5.768], [2.983, 9.731, 0.976], [0.498, 6.288, 10.66], [7.06, 4.135, 1.255], [5.461, 0.432, 8.232], [7.27, 1.521, 6.515], [0.207, 3.952, 8.349], [8.309, 9.228, 4.87], [9.692, 4.872, 2.048], [0.237, 1.442, 7.488], [7.985, 6.539, 1.019], [2.855, 8.426, 5.999], [6.112, 8.169, 10.432], [5.122, 5.932, 0.732], [5.585, 1.687, 1.655]], "Si": [[8.968, 7.793, 5.229], [2.315, 9.926, 5.633], [0.054, 7.498, 9.728], [10.671, 0.192, 6.6], [6.231, 1.803, 7.732], [4.48, 2.295, 2.658], [5.452, 4.371, 0.989], [1.079, 2.826, 7.58], [1.692, 4.573, 5.193], [8.468, 4.972, 1.021], [6.487, 6.124, 4.668]], "W": [[1.949, 10.279, 10.572], [9.573, 0.963, 3.364], [5.827, 9.583, 9.29]], "Zn": [[10.167, 3.785, 3.522], [3.722, 5.721, 3.217], [8.888, 8.218, 1.95], [4.975, 0.395, 4.947], [0.407, 8.899, 3.451], [7.283, 6.115, 7.22], [3.193, 10.581, 2.722], [5.893, 1.822, 10.637], [9.254, 8.72, 8.087], [0.093, 4.351, 10.278], [10.321, 5.423, 7.283], [0.502, 6.045, 2.314], [7.646, 10.457, 6.374], [7.783, 7.084, 10.086], [6.127, 7.332, 1.604], [5.003, 6.141, 9.597], [3.092, 3.78, 9.756], [6.515, 9.187, 3.99], [2.478, 5.987, 0.301], [1.421, 2.32, 1.43], [7.922, 3.29, 5.748], [6.341, 10.754, 1.813], [7.931, 4.033, 8.976], [4.758, 8.376, 6.458], [4.76, 3.653, 5.52], [3.561, 1.119, 7.731], [1.124, 7.562, 6.422]]}}, "run_times": ["melt and quench on the learned potential PET-MAD-S 1.6 (with VASP's single points, to correct its pressure), 6 runs (99 to 102 atoms): 1,779 to 3,825 s each on 16 vCPUs (AMD EPYC, Intel Xeon).", "r²SCAN+rVV10 relaxation in VASP, 6 runs (99 to 102 atoms): 802 to 5,619 s each on 16 vCPUs (AMD EPYC, Intel Xeon).", "r²SCAN response to a field in VASP, 4 runs (99 to 100 atoms): 3,057 to 4,876 s each on 16 vCPUs (AMD EPYC).", "r²SCAN+rVV10 force constants in VASP, 4 runs (99 to 100 atoms): 1,107 to 1,481 s each on 16 vCPUs (AMD EPYC).", "r²SCAN+rVV10 elastic constants in VASP, 6 runs (99 to 102 atoms): 1,733 to 2,941 s each on 16 vCPUs (AMD EPYC).", "HSE06 levels in VASP, 4 runs (99 to 100 atoms): 204 to 472 s each on 16 vCPUs (AMD EPYC, Intel Xeon).", "r²SCAN optical spectrum in VASP, 4 runs (99 to 100 atoms): 972 to 1,778 s each on 16 vCPUs (AMD EPYC, Intel Xeon).", "r²SCAN response to a field in VASP (again, by damped steps, as the Born charges had missed their sum rule) (100 atoms): 4,280 s on 16 vCPUs (AMD EPYC)."]}